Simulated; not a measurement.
{"formula": "Ag3PO4", "space_group": "P-43n", "property": "the band gap in LAK, TASK, mTASK or HLE17, semilocal stand-ins for a hybrid", "method": {"name": "a meta-GGA made for gaps, starting from the crystal as relaxed in r²SCAN", "program": "VASP 6.6.1", "settings": {"functional": "TASK"}, "run_in": "TASK", "in_general": "Each meta-GGA is self-consistent on the ground state's structure and magnetic order, without spin–orbit coupling. Against measured gaps, our mean signed errors for s–p semiconductors and for insulators over 4.5 eV were: TASK +0.1 and −0.5 eV, mTASK +0.4 and +0.5, LAK −0.2 and −2.4, HLE17 −0.3 and −1.7, and r²SCAN −0.6 and −2.5. All were low for oxides with empty d shells, and TASK averaged −0.7 in oxides and fluorides. VASP gives the levels, and our own scripts find the band edges. Any check in GPAW calls Libxc through a wrapper of our own for LAK and HLE17, and makes some of its PAW files afresh."}, "values": {"band_gap_in_TASK_in_eV": 1.42, "excess_of_the_least_direct_gap_over_the_band_gap_in_TASK_in_eV": 0.12}, "structure": {"cell": {"a": 6.019}, "sites": [["Ag", "6c", 0.25, 0.5, 0], ["P", "2a", 0, 0, 0], ["O", "8e", 0.1488, 0.1488, 0.1488]], "relaxed_in": "r²SCAN", "starting_structure": "a measured one from the Crystallography Open Database"}, "notes_on_the_results": {"notes": ["Band gap in TASK, by VASP, on the structure that r²SCAN gave: 1.42 eV, indirect, from M to Γ. The least direct gap is 1.55 eV, at Γ.", "Band gap in r²SCAN itself, by our DFT code in the ground state: 0.59 eV, indirect, from M to Γ."]}, "run_times": {"this_calculation": ["VASP, TASK ground state and band-edge search (16 atoms, 5×5×5 k-mesh): 7.2 min on 16 vCPUs (AMD EPYC)."]}}